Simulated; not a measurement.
{"formula": "BaMo3O10", "space_group": "P2_1/c", "property": "point defect", "of": {"defect": "La on Ba's site"}, "method": {"name": "HSE06 supercell at one k-point, with the atoms held where r²SCAN left them after a search in PBEsol, and corrected for its size", "program": "VASP 6.6.1, with our DFT code for the band gap and the permittivities, and pydefect 0.10.1 for the correction"}, "notes": ["Charges from +1 to −1 were calculated, in a supercell of 112 atoms whose images lie 10.4 Å apart. There, at one mean-value k-point, away from Γ, VASP relaxed ten defect structures with PBEsol, and then, with r²SCAN, the best at each charge that the defect held. A relaxation stops, often at its first step in the second functional, once it is predicted to gain under 4 meV more in the first or 8 meV in the second, and that gain is counted. One that runs out of steps may have up to 50 meV left. The size correction (after Kumagai and Oba) uses a static permittivity of 10 to 39 by axis.", "Only the nearest neighbours are listed, so longer bonds may be left out.", "In such a compound of Mo, HSE06's gap may be too wide as well as too narrow, and the levels' depths err with it.", "The remaining notes are on the crystal's structure and ground state.", "The gap in r²SCAN is typically 20 to 30% too narrow, by our tests."], "caution": "Some of these results are doubtful; see the notes after them.", "values": {"host_band_gap_eV": 3.76, "stable_charges": [1, 0], "further_charges_may_be_stable": true, "transition_levels": [{"charges": "+1/0", "above_valence_band_eV": null, "below_conduction_band_eV": null}]}, "structure": {"cell": {"a": 7.064, "b": 7.571, "c": 15.137, "beta": 106.35}, "sites": [["Ba", "4e", 0.1779, 0.1278, 0.3165], ["Mo", "4e", 0.2818, 0.137, 0.6002], ["Mo", "4e", 0.3296, 0.6473, 0.6348], ["Mo", "4e", 0.3479, 0.6276, 0.4148], ["O", "4e", 0.1069, 0.1468, 0.6607], ["O", "4e", 0.111, 0.6113, 0.6617], ["O", "4e", 0.1466, 0.1297, 0.4877], ["O", "4e", 0.189, 0.6152, 0.3066], ["O", "4e", 0.1961, 0.6359, 0.4909], ["O", "4e", 0.3439, 0.6128, 0.1195], ["O", "4e", 0.3663, 0.1205, 0.1149], ["O", "4e", 0.4332, 0.6394, 0.9157], ["O", "4e", 0.4318, 0.1128, 0.929], ["O", "4e", 0.4954, 0.135, 0.7577]], "relaxed_in": "r²SCAN", "starting_structure": "a calculated one from the Alexandria database"}, "ground_state": {"method": "r²SCAN", "program": "our DFT code", "energy_above_hull_meV_per_atom": 6, "magnetic_order": "none"}, "notes_on_the_results": {"notes": ["VASP then ran HSE06 on two of the defect's structures and on the perfect cell, with the atoms held. Those are the states that were stable in r²SCAN or might become so, with any other spin that lay lowest in PBEsol but that neither of the two could hold, and the hybrid hasn't tested any other charge. The valence-band top is the perfect cell's highest level, moved by r²SCAN's step from its k-point to the true top, and the gap of 3.8 eV is HSE06's by our DFT code.", "As the Fermi level rises through the gap, the defect's charge goes from +1 to 0. (+1/0) isn't settled: at a charge of 0, the study in r²SCAN, with self-interaction taken out, traps its electron, and the hybrid binds it less than that study does, and by under 0.6 eV if at all, on a structure from that study. It isn't known whether the defect can turn negative.", "Counting from the valence-band top, the study from r²SCAN's energies, in the same gap, has (+1/0) at 3.21 eV. That study's energy at a charge of 0 isn't plain r²SCAN's, whose self-interaction tends to spread a carrier. The trapped electron's energy is taken from its orbital, as calculated in the same structure without that carrier.", "At a charge of +1, it has 9 O at 2.44 to 3.43 Å, where Ba had 10 O at 2.66 to 3.24 Å (of which 1 O is now 3.84 Å away), and lies 0.3 Å off the site.", "With self-interaction taken out, the study in r²SCAN traps an electron 0.55 eV from the conduction-band bottom, at a charge of 0. Methods can differ by half an eV or more on such a carrier, even on one structure.", "Where La has a partly filled d or f shell, its levels are less sure, since its structures and spins come from semilocal functionals, and a hybrid too can misplace such a shell. At a charge of −1 the extra electrons spread widely from each of the search's usual starting structures that settled in PBEsol, whose conduction band lies too low. So four distorted starting structures were relaxed again at a k-point where that band lies 0.19 eV higher. None gave a settled structure with those electrons localised in the gap. A DX centre isn't ruled out.", "These further numbers aren't settled. A state at a charge of 0 isn't counted, since a carrier is bound less than in r²SCAN with its self-interaction taken out. If it is counted, then by HSE06's own states, at +1 and 0, (+1/0) lies 0.22 eV below the conduction-band bottom.", "No starting structure put a second electron into the first one's distortion, so a state with two may lie lower than any here, which would deepen its level or add one."], "on_the_method": {"known_error": "Twenty donors' levels were 0.13 eV from measured ones on average, but the eight deeper than 0.1 eV were 0.3 off and the worst 1.2."}}, "run_times": {"this_property": ["Our DFT code, r²SCAN single point (56 atoms, 18 k-points): 12 s on 16 vCPUs (AMD EPYC).", "Our DFT code, HSE06 single point with band energies (56 atoms, 18 k-points, bands at 2 k-points): 11 min on 32 vCPUs (AMD EPYC).", "Our DFT code, r²SCAN single point with band energies (56 atoms, 24 k-points, bands at 4 k-points): 20 s on 16 vCPUs (AMD EPYC).", "Our DFT code, r²SCAN DFPT Γ-point phonons, permittivity and Born charges with their ground state (56 atoms, 24 k-points, further k-points of its own for the field's response): 6.3 min on 16 vCPUs (AMD EPYC).", "pydefect, finite-size charge corrections, 18 runs: 2 to 6 s each on 4 vCPUs, summing to 54 s.", "Its runs, timed or not, include those on the perfect crystal, and the semilocal search for the defect's structures."]}}